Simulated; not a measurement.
{"formula": "CaPt2Ge2", "space_group": "P4/nmm", "property": "optical response and colour of a metal", "method": {"name": "r²SCAN", "program": "dft", "known_error": "In our tests on 21 metals, its reflectance near 633 nm missed the measured one by 4 percentage points in the median, but by 19 to 28 in copper, TiN and AuAl₂, and in an earlier test by 38 in VN."}, "notes": ["The spectrum is that of independent particles, without local fields or spin–orbit coupling. The free electrons' damping isn't calculated, but taken as 0.1 eV. The transitions between bands are smeared by 0.1 eV, and their lifetimes, which would smooth peaks and dips, are left out.", "A reflectance is a flat surface's at normal incidence, and the colour is that of its mirror reflection in daylight. They and ε are means over polarisations. The film is free-standing and has that mean ε, and the sunlight is AM1.5G. The sphere is far smaller than the wavelength, and a value for a range is a mean over photon energy.", "The lowest plasmon is taken as the first energy at which ε₁ rises through zero with an ε₂ under 2, or under 5 if that zero is sharp. The strongest peak of energy loss can lie far higher. Over 8 eV ε₁ often grazes zero, so the plasmon can be many eV wide, and another zero could have counted. Its energy hasn't been tested against measurement."], "structure": {"origin_choice": 2, "cell": {"a": 4.302, "c": 10.151}, "sites": [["Ca", "2c", 0.25, 0.25, 0.2521], ["Pt", "2a", 0.75, 0.25, 0], ["Pt", "2c", 0.25, 0.25, 0.6274], ["Ge", "2b", 0.75, 0.25, 0.5], ["Ge", "2c", 0.25, 0.25, 0.8699]], "relaxed_in": "r²SCAN", "starting_structure": "a calculated one from the Materials Project"}, "values": {"unscreened_plasma_energy_of_free_electrons_eV": 4.88, "least_unscreened_plasma_energy_over_polarisations_eV": 2.04, "polarisation_of_plasmon_and_onset": "across c", "lowest_plasmon_eV": 15.05, "interband_onset_eV": null, "reflectance_percent": {"450 nm": 44, "550 nm": 63, "633 nm": 67, "650 nm": 68}, "permittivity_at_633_nm": {"ε1": -11, "ε2": 13}, "interband_ε2": {"0.5 eV": 49, "0.75 eV": 57, "1 eV": 41, "1.25 eV": 28, "1.5 eV": 26, "2 eV": 12, "3 eV": 6.5, "5 eV": 6.8}, "plasmonic_quality_−ε1/ε2_at_633_nm": 0.85, "colour_CIELAB": {"L*": 83, "a*": -2, "b*": 16, "C*": 16}, "sunlight_absorbed_by_an_opaque_piece_percent": 34, "daylight_through_a_10_nm_film_percent": 38, "width_of_hyperbolic_range_eV": 0.0, "absorption_of_a_small_sphere_in_water_um2_per_um3": {"400 to 700 nm": 30, "700 to 1350 nm": 4.4}, "mean_interband_ε2_from_800_to_2500_nm": 40}, "ground_state": {"method": "r²SCAN", "program": "dft", "energy_above_hull_meV_per_atom": 15, "magnetic_order": "none"}, "notes_on_the_results": {"notes": ["The free electrons' plasma energy is 4.88 eV (5.8 across c and 2.0 along c). The plasmon is given for light polarised across c, where the crystal conducts best. That polarisation's ε₁ first rises through zero at 3.32 eV, but with an ε₂ of 6.1 that is too damped to count as a plasmon. The lowest zero that is sharp, or has little loss, is the plasmon at 15.05 eV.", "Up to 8 eV, the mean ε₂ of the transitions between bands has a local peak of 7.2 at 6.0 eV. For light polarised across c, the ε₂ of the transitions between bands is already over 1 at 0.3 eV, the lowest energy that is looked at, so no onset is given. A clear window, in which it stays under 1 just above the plasmon, is looked for only where the plasmon lies under 5 eV.", "At 633 nm, depending on the polarisation, it reflects 65% across c and 72% along c, a contrast of 7 points.", "Between 0.5 and 5 eV, a small sphere of it in water absorbs with its most prominent peak at 3.13 eV, where its cross-section for each volume is 47 μm² per μm³ and ε is −0.74 + 4.0i for the polarisation that absorbs most. The sphere's plasmon needs ε₁ near −3.5 and a small ε₂.", "From 5.89 eV to 6.64 eV, ε₁ is negative for one polarisation and positive for another, and that is the widest of several such stretches. But to count as hyperbolic it has to be larger in size than ε₂ in both, and no such range is 0.05 eV wide. Within that stretch it comes nearest at 6.40 eV, where ε is 0.68 + 7.0i across c and −0.66 + 6.3i along c.", "The remaining notes are on the crystal's structure and ground state.", "The crystal's relaxation began in space group P2_1 with 10 atoms in the primitive cell, and ended within 0.03 Å of the higher symmetry of space group P4/nmm.", "The crystal lies 15 meV per atom above another structure of this formula, one from OQMD in space group P2_1/c."]}, "run_times": {"this_property": ["r²SCAN single point with independent-particle optics (10 atoms, 294 k-points, 85 empty bands): 18 min on 4 vCPUs (AMD EPYC)."]}}